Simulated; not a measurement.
{"subject": "Diffusion of one Mo adatom on W(110) with Bi in a quarter of its top layer", "series": ["Adatoms on W(110) with Bi in a quarter of its top layer, in which the adatom changes", "Mo adatoms on W(110), with a solute in a quarter of its top layer, in which the solute changes"], "substrate": "The cell has Bi₄W₆₀ and one adatom, in 10.95 × 10.95 Å at 109°, and is 22.2 Å high. It was cut from the bcc crystal (a = 3.162 Å in r²SCAN+rVV10), with close-packed rows along x, and its lowest 32 atoms are held. The added element's arrangement is a chosen model, p(2×2), and wasn't compared with others, such as mixed, clustered or misfitted ones. The clean slab was relaxed in each semilocal method, also from one random shake, which found nothing lower by over 0.02 eV. No other reconstruction was tried, whatever the real face does.", "method": {"r²SCAN+rVV10": "Plane-wave PAW in the DFT code, with a cutoff of 450 eV (the middle of a smooth one), 3 × 3 k-points centred on Γ, Gaussian smearing of 0.15 eV extrapolated to zero, and a dipole correction. Spin is collinear, with a free moment. Each site and saddle is converged to 0.03 eV/Å on DFT's own forces, and each saddle's DFT curvature along its path is negative or nearly zero, unless a doubt says otherwise. Forces had an SCF tolerance of 1e-6 eV an atom, which is looser than the default. Each energy had the default, and the program's search for lower electronic states.", "PBEsol": "Converged in the same way at its own lattice constant (-0.2%), with a cutoff of 420 eV. Its points began at r²SCAN+rVV10's, and it had no search of its own for other sites or paths.", "RPBE": "Converged in the same way at its own lattice constant (+1.1%), with a cutoff of 420 eV. Its points began at r²SCAN+rVV10's, and it had no search of its own for other sites or paths.", "search": "The learned potential PET-MAD-S v1.6.0, corrected to this case's 115 r²SCAN+rVV10 points, proposed the structures. From 14 unlike places it found 3 sites and traced 12 paths between sites, and 6 exchanges with one surface atom, of which DFT followed the lowest if it came within about 0.6 eV of the hops. Every energy here is DFT's, but which sites a saddle joins, and the stability of each point in other directions, rest on that corrected potential.", "left_out": "The energies have no zero-point or thermal part, and no spin–orbit coupling. The cell is neutral, and the surface has no defects but those named."}, "known_errors": ["No measurement on a strained, capped, alloyed or partly covered metal was compared. Against 87 measured barriers on flat faces, mostly of metals, r²SCAN+rVV10's median error is 26% (0.08 eV), more often too high than too low, which misses our mark of 20%. Between cases that share an adatom or a substrate and differ by over 0.1 eV, it has the right order in 169 of 186 pairs, with a mean error of 47% of the mean difference. The measurements have errors too, and those of different laboratories sometimes differ severalfold. On the 67 that all three have, the median errors are 25% in r²SCAN+rVV10, 26% in PBEsol and 19% in RPBE.", "Against 26 measured adsorption energies of metal atoms, nearly all on metals, r²SCAN+rVV10's median error is 26% (0.53 eV; always guessing the measured median gives 15%), and it binds too strongly in 21. That misses our mark of 10%.", "A harder search from other starts, begun on another potential, was made for 24 random cases of this sort. It changed none of 31 barriers by over 0.03 eV, and 2 more had a value in only one of the searches. Rearranged structures are only met by chance, and it met one over 0.1 eV below the usual search's lowest in 1 of those cases. In one its lowest site was 1.6 eV (20%) higher.", "In 15 random cases on flat metals, two more layers with a finer k-mesh and more vacuum changed barriers by a mean of 0.01 eV (2% of their mean size) and at most 0.03 eV, and adsorption energies by a mean of 0.04 eV (1% or less of their mean size) and at most 0.14 eV. In 1 case the larger cell gave no barrier. In one more the two cells' lowest sites were unlike structures, 2.8 eV apart.", "In 11 random cases on flat metals, a wider cell changed barriers by a mean of 0.01 eV (3% of their mean size) and at most 0.07 eV, and adsorption energies by a mean of 0.04 eV (1% of their mean size) and at most 0.11 eV. In one more the two cells' lowest sites were unlike structures, 1.1 eV apart."], "meanings": "An adsorption energy is from the clean slab and the free atom, and is negative where the atom binds. A barrier for hopping is the highest saddle on the lowest route that was found from the adatom's lowest site to a copy of it, less that site's energy. A structure counts as rearranged, and not as a site, if an atom of the slab has left its place, or if the adatom lies over 2 Å below where it would touch the slab from above (by covalent radii).", "doubts": ["Some of these results are doubtful; see the notes after them."], "energies_eV": {"adsorption energy": {"r²SCAN+rVV10": -4.022, "PBEsol": -5.11, "RPBE": -3.942}, "energy after an exchange, from the adatom's lowest site": {"r²SCAN+rVV10": -3.214}, "adsorption energy in the rearranged structure": {"r²SCAN+rVV10": -7.641}}, "not_found": ["r²SCAN+rVV10 has no barrier for hopping in the easiest direction, as it didn't converge on a saddle at the top of the path.", "The barrier for exchange with a surface atom isn't given in r²SCAN+rVV10, PBEsol and RPBE. Its saddle lies 0.37, 0.44 and 0.41 eV above the lowest site, but it begins at another site, and in r²SCAN+rVV10 the lowest way to there that was traced takes about 0.51 eV."], "agreement_between_methods": ["The adsorption energy spans 1.168 eV among these 3 methods, or 27% of their mean size.", "They agree on the sign of each energy that more than one of them gives."], "sites_and_saddles_in_r²SCAN+rVV10": {"lowest site": {"place": "0.2 Å from a threefold site", "nearest_neighbours_A": "2 W at 2.49, 1 W at 2.56", "height_over_the_clean_slab's_outermost_atom_A": 0.7, "most_displaced_atom_of_the_slab": "Bi, by 0.30 Å", "adatom's_Bader_charge_e": -0.1, "adatom's_Hirshfeld_moment_muB": 0.0, "change_in_the_work_function_eV": -0.34, "atoms_around_the_adatom_A": "Mo 0.00 0.00 0.00; W -0.49 -1.62 -1.83; W 1.36 1.00 -1.83; W -1.44 1.02 -1.84; Bi 2.36 -1.66 -0.42; Bi -3.29 -1.68 -0.69; Bi 0.49 3.66 -0.69; W 0.47 -0.33 -3.98"}, "saddle of the exchange, whose barrier isn't given": {"energy_over_the_lowest_site_eV": 0.371, "nearest_neighbours_A": "1 W at 2.43, 1 W at 2.52, 1 W at 2.56, 1 Bi at 2.77", "height_over_the_clean_slab's_outermost_atom_A": 0.52, "most_displaced_atom_of_the_slab": "Bi, by 1.55 Å, with its neighbours 1 Mo at 2.77, 1 W at 2.86, 1 W at 2.90, 1 W at 3.11 Å", "adatom's_Bader_charge_e": -0.04, "adatom's_Hirshfeld_moment_muB": 0.0, "change_in_the_work_function_eV": -0.17, "adatom's_rough_share_of_the_motion_along_the_path": 0.4, "atoms_around_the_adatom_A": "Mo 0.00 0.00 0.00; W 1.43 -1.10 -1.63; W -1.48 1.38 -1.51; W -1.36 -1.40 -1.66; Bi 1.15 2.49 0.36; W -0.36 0.04 -3.79; W 3.16 1.29 -1.68"}, "end of the exchange": {"energy_over_the_lowest_site_eV": -3.214, "nearest_neighbours_A": "2 W at 2.66, 2 W at 2.75, 2 W at 2.76, 1 Bi at 3.06, 1 W at 3.12, 1 W at 3.16", "height_over_the_clean_slab's_outermost_atom_A": -1.03, "most_displaced_atom_of_the_slab": "Bi, by 2.48 Å, with its neighbours 2 W at 2.82, 1 Mo at 3.06, 1 W at 3.15 Å", "adatom's_Bader_charge_e": 0.21, "adatom's_Hirshfeld_moment_muB": 0.0, "change_in_the_work_function_eV": 0.03, "atoms_around_the_adatom_A": "Mo 0.00 0.00 0.00; W 0.86 -2.51 -0.13; W 2.66 0.03 -0.13; W -0.89 -1.31 -2.24; W 0.93 1.28 -2.24; W -2.75 -0.15 -0.11; W -0.78 2.65 -0.11; Bi -1.78 1.26 2.14; W -1.78 1.26 -2.24; W 1.82 -1.29 -2.24; W -1.83 -2.64 -0.12; W 1.88 2.60 -0.12"}, "other site 1": {"energy_over_the_lowest_site_eV": 0.005, "place": "0.3 Å from a threefold site", "nearest_neighbours_A": "1 W at 2.43, 1 W at 2.52, 1 W at 2.60", "height_over_the_clean_slab's_outermost_atom_A": 0.7, "most_displaced_atom_of_the_slab": "Bi, by 0.53 Å", "adatom's_Bader_charge_e": -0.1, "adatom's_Hirshfeld_moment_muB": 0.0, "change_in_the_work_function_eV": -0.34, "atoms_around_the_adatom_A": "Mo 0.00 0.00 0.00; W -0.46 -1.50 -1.86; W 1.36 1.10 -1.81; W -1.44 1.15 -1.83; Bi 2.60 -1.26 -0.30; Bi -3.20 -1.46 -0.57; Bi 0.48 3.84 -1.09; W 0.50 -0.16 -3.99"}, "other site 2": {"energy_over_the_lowest_site_eV": 0.133, "nearest_neighbours_A": "1 W at 2.46, 2 W at 2.51, 1 Bi at 2.79", "height_over_the_clean_slab's_outermost_atom_A": 0.73, "most_displaced_atom_of_the_slab": "Bi, by 1.13 Å, with its neighbours 1 Mo at 2.79, 1 W at 2.92, 2 W at 2.95, 2 W at 3.21 Å", "adatom's_Bader_charge_e": -0.11, "adatom's_Hirshfeld_moment_muB": 0.0, "change_in_the_work_function_eV": -0.35, "atoms_around_the_adatom_A": "Mo 0.00 0.00 0.00; W 0.94 1.33 -1.84; W -1.73 0.46 -1.75; W 1.01 -1.48 -1.75; Bi -1.61 -2.28 -0.09; W -0.15 -0.21 -3.98"}, "rearranged structure": {"energy_over_the_lowest_site_eV": -3.619, "nearest_neighbours_A": "2 W at 2.64, 1 W at 2.68, 1 W at 2.71, 1 W at 2.79, 1 Bi at 2.89, 1 W at 3.04, 2 W at 3.15", "height_over_the_clean_slab's_outermost_atom_A": -1.12, "most_displaced_atom_of_the_slab": "W, by 2.76 Å, with its neighbours 1 W at 2.65, 1 W at 2.66, 1 W at 2.70, 1 W at 2.72, 1 W at 2.77, 1 Bi at 2.82, 1 Bi at 2.91, 1 W at 3.05, 1 W at 3.13, 1 W at 3.14 Å", "adatom's_Bader_charge_e": 0.1, "adatom's_Hirshfeld_moment_muB": 0.0, "change_in_the_work_function_eV": 0.06, "atoms_around_the_adatom_A": "Mo 0.00 0.00 0.00; W -2.64 -0.03 0.06; W -0.83 -1.31 -2.14; W 1.03 1.24 -2.14; W -0.78 2.60 -0.03; W 0.96 -2.62 -0.02; Bi 2.79 -0.06 0.76; W -1.73 1.27 -2.16; W -1.77 -2.60 -0.03; W 1.90 -1.33 -2.14; W 1.93 2.60 -0.04"}}, "clean_surface": {"work_function_eV": {"r²SCAN+rVV10": 4.3, "PBEsol": 4.23, "RPBE": 4.03}}, "free_atom": {"moment_muB": {"r²SCAN+rVV10": 6.0, "PBEsol": 6.0, "RPBE": 6.0}}, "notes_on_the_results": {"doubts": ["The search met a structure in which the atom has gone beneath the surface, or displaced or reacted with its atoms, and which is 3.62 eV lower in r²SCAN+rVV10. So any barriers are those of a metastable adatom, and the barrier to that structure, which wasn't calculated, may be lower.", "In r²SCAN+rVV10 a path between sites that is lower than the hop leads down into a rearranged structure, on the corrected potential. It wasn't counted as a hop, so the atom may well sink or react before it hops, and no rates are given."]}, "run_times": ["r²SCAN+rVV10 relaxation of a bulk metal in the DFT code (1 atoms): 9 s on 8 vCPUs (AMD EPYC).", "r²SCAN+rVV10 relaxation of a clean slab (64 atoms): 387 s on 16 vCPUs (AMD EPYC).", "search for sites and paths on the learned potential PET-MAD-S v1.6.0 (65 atoms): 301 s on 8 vCPUs (Intel Xeon).", "r²SCAN+rVV10 single points that steer the search in the DFT code, 15 runs (65 atoms): 167 to 617 s each on 16 vCPUs (AMD EPYC, AMD EPYC 9755, Intel Xeon, Intel Xeon 6975P-C).", "search for sites and paths on the learned potential PET-MAD-S v1.6.0, corrected to the DFT points so far, 14 runs (65 atoms): 617 to 2,273 s each on 8 vCPUs (AMD EPYC, Intel Xeon).", "search for sites and paths on the learned potential PET-MAD-S v1.6.0, corrected to the DFT points so far, 4 runs (65 atoms): 722 to 1,527 s each on 16 vCPUs (AMD EPYC, Intel Xeon).", "r²SCAN+rVV10 points that settle a minimum, and its search for lower states, in the DFT code, 5 runs (65 atoms): 734 to 916 s each on 16 vCPUs (AMD EPYC, Intel Xeon, Intel Xeon 6975P-C).", "r²SCAN+rVV10 points that settle a saddle, and its search for lower states, in the DFT code, 13 runs (65 atoms): 406 to 2,183 s each on 16 vCPUs (AMD EPYC, AMD EPYC 9755, Intel Xeon, Intel Xeon 6975P-C).", "r²SCAN+rVV10 single point of a clean slab, with the search for lower states, in the DFT code (64 atoms): 433 s on 16 vCPUs (AMD EPYC).", "r²SCAN+rVV10 states of a free atom in the DFT code (1 atoms): 25 s on 8 vCPUs (AMD EPYC).", "PBEsol relaxation of a bulk metal in the DFT code (1 atoms): 8 s on 8 vCPUs (AMD EPYC).", "PBEsol relaxation of a clean slab, 2 runs (64 atoms): 39 to 393 s each on 16 vCPUs (Intel Xeon 6975P-C).", "PBEsol single point of a clean slab, with the search for lower states, in the DFT code (64 atoms): 290 s on 16 vCPUs (Intel Xeon 6975P-C).", "PBEsol states of a free atom in the DFT code (1 atoms): 10 s on 8 vCPUs (AMD EPYC).", "PBEsol points that settle a minimum, and its search for lower states, in the DFT code (65 atoms): 611 s on 16 vCPUs (AMD EPYC).", "PBEsol points that settle a saddle, and its search for lower states, in the DFT code (65 atoms): 604 s on 16 vCPUs (Intel Xeon).", "RPBE relaxation of a bulk metal in the DFT code (1 atoms): 7 s on 8 vCPUs (AMD EPYC).", "RPBE relaxation of a clean slab, 2 runs (64 atoms): 38 to 498 s each on 16 vCPUs (AMD EPYC 9755, Intel Xeon 6975P-C).", "RPBE single point of a clean slab, with the search for lower states, in the DFT code (64 atoms): 733 s on 16 vCPUs (Intel Xeon).", "RPBE states of a free atom in the DFT code (1 atoms): 9 s on 8 vCPUs (AMD EPYC).", "RPBE points that settle a minimum, and its search for lower states, in the DFT code (65 atoms): 450 s on 16 vCPUs (AMD EPYC).", "RPBE points that settle a saddle, and its search for lower states, in the DFT code (65 atoms): 776 s on 16 vCPUs (Intel Xeon).", "r²SCAN+rVV10 points that settle a minimum, and its search for lower states, in the DFT code (65 atoms): 43 s on one H100.", "r²SCAN+rVV10 points that settle a saddle, and its search for lower states, in the DFT code, 2 runs (65 atoms): 36 to 45 s each on one H100.", "PBEsol points that settle a saddle, and its search for lower states, in the DFT code (65 atoms): 56 s on one H100.", "RPBE points that settle a saddle, and its search for lower states, in the DFT code (65 atoms): 59 s on one H100."]}